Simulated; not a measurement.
{"formula": "MgAs4", "space_group": "P4_12_12", "property": "doping limits", "method": {"name": "r²SCAN supercells of the charged native defects, at one k-point, corrected for their size, and set against HSE06's band edges", "program": "VASP 6.6.1, with our DFT code for the band edges and the permittivity, and pydefect 0.10.1 for the correction", "known_error": "Where two crystals' limits differed by 0.75 eV or more, the one with the lower value had reached the higher measured carrier density in 26 of 26 p-type pairs, mostly against three oxides, and 36 of 47 n-type ones, and in wide gaps the limits can be too hopeful by 0.7 eV or more."}, "notes": ["A limit is the Fermi level at which the first of these native defects costs nothing, and says nothing of whether a dopant dissolves or is shallow.", "The remaining notes are on the crystal's structure and ground state.", "The gap in r²SCAN is typically 20 to 30% too narrow, by our tests."], "values": {"host_band_gap_eV": 1.47, "p_type_limit_above_valence_band_eV": -0.52, "n_type_limit_below_conduction_band_eV": -0.16, "growth_for_these_limits": "the best for each doping"}, "structure": {"cell": {"a": 5.435, "c": 15.895}, "sites": [["Mg", "4a", 0.1974, 0.1974, 0], ["As", "8b", 0.0205, 0.9007, 0.1251], ["As", "8b", 0.0692, 0.676, 0.7975]], "relaxed_in": "r²SCAN", "starting_structure": "a measured one from the Crystallography Open Database"}, "ground_state": {"method": "r²SCAN", "program": "our DFT code", "energy_above_hull_meV_per_atom": 0, "magnetic_order": "none"}, "notes_on_the_results": {"notes": ["The limits are from vacancies of Mg and As; interstitial Mg and As; the antisites Mg on As and As on Mg. Net charges are in brackets, with any spin. The elements' usual charges are no guide here, so each is taken with its electrons paired at growing charges of both signs, up to one that is too great for it, and beyond 4 only as far as its ions' full charges lead. One that involves only Mg keeps its usual charge, though. Unpaired electrons are tried where one of those states has a level for them. A listed state needn't be the defect's stable one anywhere in the gap, and at a high charge may include carriers that the host traps beside it. A defect that rebuilds its bonds in a way that wasn't calculated may cost less, which would make a limit too hopeful. The supercell has 80 atoms, and its images lie 10.9 Å apart. There, at one mean-value k-point, away from Γ, VASP relaxed 80 defect structures with PBEsol, and then, with r²SCAN, each defect's best at each charge that it held. A relaxation stops, often at its first step in the second functional, once it is predicted to gain under 4 meV more in the first or 8 meV in the second, and that gain is counted. One that runs out of steps may have up to 50 meV left. The size correction (after Kumagai and Oba) uses a static permittivity of 12.5 to 15.4 by axis.", "Aligned by the mean electrostatic potential, HSE06's valence-band top lies 0.19 eV below r²SCAN's, and its conduction-band bottom 0.14 eV above r²SCAN's, whose gap is 1.14 eV with the supercell's settings. The chemical potentials are bounded by the crystal's competing phases, calculated in our DFT code with r²SCAN at 0 K. Any lower form of its own formula is ignored.", "p-type limit: −0.52 eV, counted from the valence-band top into the gap, and so inside the band. Only with the Fermi level there would interstitial Mg (2+) and As on Mg (+) cost nothing. This is in the growth that favours p-type doping most, with chemical potentials, counted from the elements at 0 K, of −1.50 eV for Mg and −0.01 eV for As.", "In that growth, with the Fermi level at the valence-band top, the formation energies, in the order in which the donors would pin it, are 1.04 eV for interstitial Mg (2+), 0.52 eV for As on Mg (+), 1.82 eV for interstitial As (3+), 0.66 eV for the As vacancy (+), 1.51 eV for interstitial As (2+, spin 1/2), 2.57 eV for Mg on As (3+), 2.95 eV for Mg on As (2+, spin 1/2), 1.73 eV for interstitial As (+), 2.11 eV for Mg on As (+) and 2.12 eV for interstitial Mg (+, spin 1/2). Where a defect costs more at a greater charge, by these energies it never takes that charge with the Fermi level in the gap. Interstitial Mg (2+) has 7 As at 2.55 to 3.10 Å and 2 Mg at 3.02 to 3.10 Å.", "n-type limit: −0.16 eV, counted from the conduction-band bottom into the gap, and so inside the band. Only with the Fermi level there would the Mg vacancy (2−) cost nothing. By HSE06's edges that is too near the edge to tell whether n-type doping is hindered. This is in the growth that favours n-type doping most, with chemical potentials, counted from the elements at 0 K, of −1.28 eV for Mg and −0.06 eV for As, in equilibrium with solid Mg₃As₂ from the Materials Project.", "In that growth, with the Fermi level at the conduction-band bottom, the formation energies, in the order in which the acceptors would pin it, are 0.32 eV for the Mg vacancy (2−), 1.37 eV for the As vacancy (3−), 1.51 eV for the As vacancy (2−, spin 1/2), 2.41 eV for interstitial As (3−), 0.86 eV for the As vacancy (−), 1.04 eV for Mg on As (−), 2.35 eV for interstitial As (2−, spin 1/2), 1.30 eV for the Mg vacancy (−, spin 1/2), 1.34 eV for As on Mg (−) and 2.21 eV for interstitial As (−). Where a defect costs more at a greater charge, by these energies it never takes that charge with the Fermi level in the gap. Around the Mg vacancy (2−), its 6 nearest As (at first 2.73 to 2.96 Å away) move about 0.1 Å inwards.", "The As vacancy (3+), the As vacancy (2+), Mg on As (5+), Mg on As (4+), As on Mg (3+) and As on Mg (2+) are left out, since each doesn't hold that charge here, and takes electrons from the valence band or from distant atoms. Mg on As (3−), Mg on As (2−), As on Mg (3−) and As on Mg (2−) are left out, since each doesn't hold that charge here, and gives electrons to the conduction band or to distant atoms. Whether a defect holds a charge was tested only in PBEsol or r²SCAN, so a state that is left out might be held with the Fermi level between r²SCAN's band edge and HSE06's. Both limits lie beyond r²SCAN's own band edges, so such a state could pin the Fermi level sooner. A hole or an electron in a wide orbital that is made of a band's own states is taken to move with that band's edge from r²SCAN to HSE06. The formation energies above include that change, which is 0.14 eV for interstitial Mg (+, spin 1/2), 0.19 eV for the Mg vacancy (−, spin 1/2), 0.28 eV for interstitial As (−), 0.28 eV for interstitial As (3−) and 0.14 eV for interstitial As (2−, spin 1/2)."]}, "run_times": {"this_property": ["Our DFT code, r²SCAN single point (20 atoms, 18 k-points): 17 s on 4 vCPUs (Intel Xeon).", "Our DFT code, HSE06 single point with band energies (20 atoms, 36 k-points, bands at 3 k-points): 4.5 min on 16 vCPUs (Intel Xeon).", "Our DFT code, r²SCAN single point with band energies (20 atoms, 36 k-points, bands at 4 k-points): 36 s on 4 vCPUs (Intel Xeon).", "Our DFT code, r²SCAN DFPT Γ-point phonons, permittivity and Born charges with their ground state (20 atoms, 50 k-points, further k-points of its own for the field's response): 3.2 min on 16 vCPUs (AMD EPYC).", "pydefect, finite-size charge corrections, 100 runs: 1 to 4 s each on 4 vCPUs, summing to 3.7 min.", "Its runs, timed or not, include those on the perfect crystal, and any on an element, but not those behind its hull of competing phases."]}}